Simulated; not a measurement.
{"formula": "TaCo2", "space_group": "Fd-3m", "property": "relaxed structure and ground state", "method": {"name": "PBEsol", "program": "VASP 6.6.1", "in_general": "The crystal is relaxed with density functional theory in VASP, a plane-wave PAW code, using PBEsol, a GGA functional, with spin. DFT starts from a learned potential's guess (PET-MAD or PET-OMat) where that lies near the starting structure, and from the starting structure too where the guess goes far. A few collinear magnetic orders are tried wherever a moment survives, and the relaxation keeps the starting symmetry unless such an order lowers it. All this is at 0 K, for perfectly ordered crystals, without zero-point energy, spin–orbit coupling, a Hubbard U or long-range dispersion forces. VASP gives the energies, forces and stresses, and our own optimiser moves the atoms and the cell, with the stress corrected for the finite cutoff."}, "caution": "Some of these results are doubtful; see the notes after them.", "structure": {"origin_choice": 2, "cell": {"a": 6.643}, "sites": [["Ta", "8a", 0.125, 0.125, 0.125], ["Co", "16d", 0.5, 0.5, 0.5]], "relaxed_in": "PBEsol", "starting_structure": "a measured one from the Crystallography Open Database", "before_relaxation": {"space_group": "Fd-3m", "origin_choice": 2, "cell": {"a": 6.71}, "sites": [["Ta", "8a", 0.125, 0.125, 0.125], ["Co", "16d", 0.5, 0.5, 0.5]]}}, "values": {"volume_Å3_per_atom": 12.21, "density_g_per_cm3": 13.54, "formation_energy_eV_per_atom": -0.265, "band_gap_eV": 0.0, "magnetic_order": "ferromagnetic", "net_spin_moment_μB_per_formula_unit": 0.59, "largest_atomic_spin_moment_μB": 0.31}, "measured": ["Measured at an unlisted temperature: a = 6.710 Å (Dopovidi Akademii Nauk Ukrains'koi RSR, Seriya A: Fiziko-Tekhnichni ta Matematichni Nauki, page 852, 1971; COD 1525074). The relaxed volume is 3.0% smaller."], "notes_on_the_results": {"notes": ["Relaxed TaCo₂: space group Fd-3m, 6 atoms in the primitive cell, 12.21 Å³ per atom, 13.54 g/cm³", "Neighbours: Ta has 12 Co at 2.75 Å and 4 Ta at 2.88 Å. Co has 6 Co at 2.35 Å and 6 Ta at 2.75 Å [icosahedron].", "Formation energy: −0.265 eV per atom, from bcc Ta (space group Im-3m) and ferromagnetic hcp Co (space group P6_3/mmc).", "Magnetism: ferromagnetic, with a net moment of 0.59 μB per formula unit (μ₀M = 0.189 T). The moments within atomic spheres, whose radii are about 0.4 of each atom's shortest bond and so grow with it, are Co 0.31 μB. DFT often gives a metal weak moments that the real one lacks, so these may not be real.", "This is the lowest state found from seven collinear starts. On the structure relaxed from parallel spins, rougher runs with fewer k-points give the states these energies in meV per Co: parallel, 0; no moments, +3.4. With the full k-points, and relaxed only where that promised a gain, the best other state lies 4.4 meV per Co higher.", "Band gap (PBEsol): none, so it is a metal. The density of states at the Fermi level, averaged over about 0.1 eV, is 1.34 per eV per atom. Its spin polarisation is 26%, in favour of the minority spin."]}, "run_times": {"this_calculation": ["VASP, PBEsol single point, 12 runs: from 14 s (6 atoms, 7×7×7 k-mesh, light settings) to 3.1 min (12 atoms, 256 k-points, spin-polarised, light settings) on 16 vCPUs, summing to 13 min.", "The learned potential PET-OMat, finite-difference Hessian to precondition DFT's relaxation (6 atoms): 11 s on 4 vCPUs (Intel Xeon).", "VASP, PBEsol relaxation (6 atoms, 7×7×7 k-mesh, spin-polarised, 3 steps): 2.0 min on 16 vCPUs (Intel Xeon).", "VASP, PBEsol single point with band energies (6 atoms, 9×9×9 k-mesh, bands at 68 k-points, spin-polarised): 2.0 min on 16 vCPUs (AMD EPYC).", "Together these used 4.6 vCPU-hours."]}}